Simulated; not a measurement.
{"molecule": "NiCl2(NHMe2)", "what": "How dichloro(dimethylamine)nickel ionises, takes up an electron and breaks into ions, in the gas", "formula": "C2H7Cl2NNi", "ligands": {"NHMe2": "dimethylamine"}, "about": "Each species is calculated as one molecule in vacuum, in its lowest form found. Molecules are chosen to fill series, and some have never been made.", "series": ["The ions of MCl2(NHMe2), in the gas", "The ions of NiCl2L (L neutral), in the gas", "Ions by the loss of Cl from MCl2(NHMe2), in the gas", "Ions by the loss of Cl from NiCl2L (L neutral), in the gas", "Ions by the loss of NHMe2 from MCl2(NHMe2), in the gas", "Ions by the loss of L from NiCl2L (L neutral), in the gas"], "method": {"program": "PySCF 2.15.1, with density fitting. Our own code converges most of its orbitals, by direct minimisation, moves the atoms, and does some of its sums in a faster order.", "structures": "Relaxed in ωB97X-D3(BJ) and def2-TZVP (def2-SVP on C and H past 12 atoms), with core potentials beyond Kr, and with diffuse s and p functions for an anion. Differences of its forces gave the harmonic vibrations. Hirshfeld's charges and spins rest on spherical, spin-restricted Hartree–Fock atoms in their ground configurations, with fractional fillings.", "search": "A neutral's shapes, conformers and spins were searched with the learned potential OrbMol-v2, and then with DFT. Each ion was relaxed in its likely spins, first in def2-SVP, from the neutral's structure, from forms that the potential proposed and, with up to 8 atoms, from stretched and bent ones. It's the lowest form that any start reached, even if its bonds changed. Other isomers weren't searched for, and may lie lower. For NiCl2(NHMe2)⁺ and NiCl2(NHMe2)⁻, a low form with other bonds that the search had passed over was then tried in ωB97M-V. Whatever its spin, such a further form is given only if, with the shared terms, it's over 0.05 eV below the first in ωB97M-V, and below it in another functional too.", "energies": "Differences of single points on those structures, with all electrons and scalar relativity (X2C), in x2c-TZVPPall with diffuse s, p and d functions (on H, x2c-TZVPall with a diffuse s). Each electronic state is the lowest found in ωB97X-D3(BJ), and the other methods start from it. Open shells are unrestricted, and so is a singlet where that was found to lower it. The main method is ωB97M-V, whose VV10 term is added after convergence, and B2GP-PLYP is a double hybrid. Each species has the spin that is lowest in ωB97M-V, unless all three other functionals put another lower. PBE0, and r²SCAN more so, tend to spread a hole or an extra electron too widely, which makes such ions too stable. An anion counts only if it holds its electron, in ωB97M-V and at its own structure, since the energy of one that doesn't depends on the basis.", "CCSD(T)": "On BHandHLYP's determinant of the same state, in x2c-QZVPPall with diffuse s to f functions (on H, x2c-TZVPPall with diffuse s and p). The empty orbitals are cut to the natural ones with fillings over about 10⁻⁴, and MP2 adds the rest. The valence is correlated, with the outer core of groups 1 to 12 and the filled d shell of groups 13 and 14. It isn't extrapolated to a complete basis.", "shared_terms": "Every method's value includes the same spin–orbit shift, from two-component X2C with Boettger's screening, in a split-valence basis, with 30% exact and 70% non-collinear Slater exchange, whose spin part is scaled where a transition metal's spin would otherwise change. In tests that scaling itself lowered a state by up to 0.14 eV (2% of an ionisation energy), and which states had it isn't recorded. The shift can also miss much of a degenerate level's lowering, which matters most in small radicals of heavy metals. Adiabatic values and thresholds are for 0 K, with the same unscaled zero-point energies. Vertical ones have none. An affinity is positive where the anion lies below the neutral.", "neutrals_whose_search_was_refined_in_PBE0-D3(BJ)_in_dft": ["NiCl2(NHMe2)", "NiCl2", "HNMe2"]}, "checks_against_measurements": ["On 24 measured vertical ionisation energies of transition metals' compounds (d⁰ and d¹⁰ halides and oxides, metallocenes and two carbonyls), ωB97M-V is off by a mean of 0.22 eV (2.3%), which passes the limit of 5% that was set beforehand, as do its trends. It had no case like this one, so this counts as unchecked.", "On 23 measured adiabatic ionisation energies of transition metals' compounds (small oxides, carbonyls, Cp compounds and three monofluorides), ωB97M-V is off by a mean of 0.22 eV (2.9%), which passes the limit of 5% that was set beforehand, as do its trends. It had no case like this one, so this counts as unchecked.", "On 36 measured adiabatic electron affinities of transition metals' compounds (mostly oxides and carbonyls, with only two halides), ωB97M-V is off by a mean of 0.20 eV (9.8%), which passes the limit of 12% that was set beforehand, as do its trends. It had no case like this one, so this counts as unchecked.", "On 14 measured vertical detachment energies (two thirds of them of metal halides' closed-shell anions), ωB97M-V is off by a mean of 0.13 eV (2.7%), but that is too few to judge. It gave no value for 1 more. Its mean signed error is -2.0%, and its largest is 0.22 eV. Its differences between related molecules are 17% off, and 5 of the 5 that are clearly not zero have the right sign. The other methods' mean errors are PBE0-D3(BJ) 11.1% on 14, r²SCAN-D4 15.0% on 14, B2GP-PLYP-D3(BJ) 5.4% on 14, CCSD(T) 1.2% on 14.", "On 16 measured thresholds of dissociative ionisation (of halomethanes, three hydrides and three carbonyls), ωB97M-V is off by a mean of 0.25 eV (2.1%), which passes the limit of 3% that was set beforehand, as do its trends. It had no case like this one, so this counts as unchecked.", "Vertical affinities and the other thresholds have no check of their own."], "check_of_the_search": "120 of these molecules, of up to 25 atoms, were drawn at random and calculated again from other starts, with twice the search. Of 63 main-group ones, 59 kept their ionisation energies and adiabatic affinity within 0.05 eV (about 0.5% of an ionisation energy), and in 1 a value changed by over 0.2 eV or only one search found the ion. Of 57 with a transition metal, 54 kept their ionisation energies and adiabatic affinity within 0.05 eV (about 0.5% of an ionisation energy), and in none a value changed by over 0.2 eV or only one search found the ion.", "check_in_a_second_code": "Psi4 1.11 repeated ωB97M-V's single points for 56 small molecules drawn at random, from its own first guess and with no search for the electronic state. Of 99 adiabatic ionisation energies and affinities, 88 agree within 0.02 eV (about 0.2% of an ionisation energy, or 1% of an affinity), and 9 differ by over 0.1 eV. In 8 of those Psi4's total energies are the higher, as they would be if it stopped in a higher state. The median difference is 0.3 meV. ", "doubts": ["Some of these results are doubtful; see the notes after them."], "ionisation": {"vertical_ionisation_energy": {"eV": {"ωB97M-V": 9.86, "PBE0-D3(BJ)": 9.52, "r²SCAN-D4": 9.0, "B2GP-PLYP-D3(BJ)": 9.93, "CCSD(T)": 9.82}, "agreement": "They agree on its sign, and span 0.93 eV (9% of ωB97M-V's).", "of_which_eV": {"spin–orbit": -0.02}}, "adiabatic_ionisation_energy": {"the_ion_is": "loosely held pieces", "eV": {"ωB97M-V": 9.35, "PBE0-D3(BJ)": 9.17, "r²SCAN-D4": 9.15, "B2GP-PLYP-D3(BJ)": 9.42, "CCSD(T)": 9.62}, "agreement": "They agree on its sign, and span 0.47 eV (5% of ωB97M-V's).", "of_which_eV": {"zero-point": -0.13, "spin–orbit": 0.0}}, "the_ion's_relaxation_from_the_neutral's_structure_in_ωB97M-V_eV": -0.39, "the_orbital_that_is_emptied_in_ωB97M-V": {"percent_on": {"Cl 3p": 38, "N 2p": 28, "Ni 3d": 20, "H 1s": 5}, "rms_radius_Å": 2.1, "without_that_electron_it_is_a": "doublet"}, "notes": ["NiCl2(NHMe2)⁺ has 1 stretched or broken Ni–N bond (3.57 Å). Without the long bond, its pieces are NiCl2 (Hirshfeld charge +0.16) and C2H7N (Hirshfeld charge +0.84).", "A spectrum is unlikely to show the adiabatic value, since that form is so unlike the neutral, and a barrier may lie between them.", "In the search's def2-SVP, the lowest form with the neutral's bonds is a doublet 0.1 eV higher, which may not be a minimum."]}, "attachment": {"vertical_electron_affinity": {"eV": {"ωB97M-V": 1.78, "PBE0-D3(BJ)": 1.69, "r²SCAN-D4": 1.66, "B2GP-PLYP-D3(BJ)": 2.26, "CCSD(T)": 1.94}, "agreement": "They agree on its sign, and span 0.60 eV (34% of ωB97M-V's).", "of_which_eV": {"spin–orbit": -0.01}}, "adiabatic_electron_affinity": {"eV": {"ωB97M-V": 1.92, "PBE0-D3(BJ)": 1.8, "r²SCAN-D4": 1.7, "B2GP-PLYP-D3(BJ)": 2.35, "CCSD(T)": 2.02}, "agreement": "They agree on its sign, and span 0.65 eV (34% of ωB97M-V's).", "of_which_eV": {"zero-point": 0.05, "spin–orbit": 0.0}}, "anion's_vertical_detachment_energy": {"eV": {"ωB97M-V": 2.06, "PBE0-D3(BJ)": 1.95, "r²SCAN-D4": 1.89, "B2GP-PLYP-D3(BJ)": 2.5, "CCSD(T)": 2.2}, "agreement": "They agree on its sign, and span 0.61 eV (30% of ωB97M-V's).", "of_which_eV": {"spin–orbit": -0.01}}, "the_ion's_relaxation_from_the_neutral's_structure_in_ωB97M-V_eV": -0.09, "the_extra_electron's_orbital_in_the_relaxed_anion_in_ωB97M-V": {"percent_on": {"Ni 3d": 91, "Cl 3p": 8}, "rms_radius_Å": 1.1, "without_that_electron_it_is_a": "triplet"}}, "breaking": {"a_threshold_is": "The least energy that an electron has to bring, for two parts at rest in their lowest forms. An ion can appear later than that, since no barrier or rate of breaking is calculated, and attachment happens only at the molecule's resonances, which aren't calculated either. A negative threshold means that the step gives out energy. To break a bond into neutrals or an ion pair, an electron usually has to excite the molecule first, which can take several eV more than the energy given. Only the breaks that are listed were calculated, and another, such as one within a ligand or the loss of H2 or HX, may need less.", "breaks": [{"parts": [{"species": "NiCl(NHMe2)", "name": "chloro(dimethylamine)nickel", "spins": {"NiCl(NHMe2)": "doublet", "NiCl(NHMe2)⁺": "triplet"}, "in_ωB97M-V_eV": {"adiabatic ionisation energy": 7.61}, "notes": ["The lowest form found of NiCl(NHMe2)⁻ doesn't hold its electron in ωB97M-V."]}, {"species": "Cl", "name": "chlorine atom", "spins": {"Cl": "doublet", "Cl⁺": "triplet", "Cl⁻": "singlet"}, "in_ωB97M-V_eV": {"adiabatic ionisation energy": 12.99, "adiabatic electron affinity": 3.59}}], "thresholds": [{"bond dissociation energy at 0 K": "NiCl2(NHMe2) → NiCl(NHMe2) + Cl", "eV": {"ωB97M-V": 3.36, "PBE0-D3(BJ)": 3.49, "r²SCAN-D4": 3.71, "B2GP-PLYP-D3(BJ)": 2.89, "CCSD(T)": 3.32}, "agreement": "They agree on its sign, and span 0.82 eV (24% of ωB97M-V's).", "of_which_eV": {"zero-point": -0.04, "spin–orbit": -0.06}}, {"dissociative ionisation": "e⁻ + NiCl2(NHMe2) → NiCl(NHMe2)⁺ + Cl + 2 e⁻", "eV": {"ωB97M-V": 10.97, "PBE0-D3(BJ)": 10.91, "r²SCAN-D4": 11.0, "B2GP-PLYP-D3(BJ)": 10.89, "CCSD(T)": 10.99}, "agreement": "They agree on its sign, and span 0.11 eV (1% of ωB97M-V's).", "of_which_eV": {"zero-point": -0.03, "spin–orbit": -0.05}, "dissociation_energy_of_NiCl2(NHMe2)⁺_into_these_in_ωB97M-V_eV": 1.62}, {"dissociative ionisation": "e⁻ + NiCl2(NHMe2) → NiCl(NHMe2) + Cl⁺ + 2 e⁻", "eV": {"ωB97M-V": 16.35, "PBE0-D3(BJ)": 16.46, "r²SCAN-D4": 16.74, "B2GP-PLYP-D3(BJ)": 15.78, "CCSD(T)": 16.22}, "agreement": "They agree on its sign, and span 0.96 eV (6% of ωB97M-V's).", "of_which_eV": {"zero-point": -0.04, "spin–orbit": -0.03}, "dissociation_energy_of_NiCl2(NHMe2)⁺_into_these_in_ωB97M-V_eV": 7.0}, {"dissociative attachment": "e⁻ + NiCl2(NHMe2) → NiCl(NHMe2) + Cl⁻", "eV": {"ωB97M-V": -0.22, "PBE0-D3(BJ)": -0.03, "r²SCAN-D4": 0.14, "B2GP-PLYP-D3(BJ)": -0.62, "CCSD(T)": -0.2}, "agreement": "They disagree on its sign, and span 0.76 eV (345% of ωB97M-V's).", "of_which_eV": {"zero-point": -0.04, "spin–orbit": -0.02}, "dissociation_energy_of_NiCl2(NHMe2)⁻_into_these_in_ωB97M-V_eV": 1.7}, {"ion pair": "e⁻ + NiCl2(NHMe2) → NiCl(NHMe2)⁺ + Cl⁻ + e⁻", "eV": {"ωB97M-V": 7.38, "PBE0-D3(BJ)": 7.39, "r²SCAN-D4": 7.43, "B2GP-PLYP-D3(BJ)": 7.38, "CCSD(T)": 7.47}, "agreement": "They agree on its sign, and span 0.09 eV (1% of ωB97M-V's).", "of_which_eV": {"zero-point": -0.03, "spin–orbit": -0.01}}]}, {"parts": [{"species": "NiCl2", "name": "nickel dichloride", "spins": {"NiCl2": "triplet", "NiCl2⁺": "doublet", "NiCl2⁻": "doublet"}, "in_ωB97M-V_eV": {"adiabatic ionisation energy": 11.39, "adiabatic electron affinity": 2.96}}, {"species": "HNMe2", "name": "dimethylamine", "spins": {"HNMe2": "singlet", "HNMe2⁺": "doublet"}, "in_ωB97M-V_eV": {"adiabatic ionisation energy": 8.19}, "notes": ["No form of HNMe2⁻ was found that holds its electron and lies less than 1 eV above HNMe2, in ωB97X-D3(BJ) and without zero-point energy."]}], "thresholds": [{"bond dissociation energy at 0 K": "NiCl2(NHMe2) → NiCl2 + HNMe2", "eV": {"ωB97M-V": 1.42, "PBE0-D3(BJ)": 1.42, "r²SCAN-D4": 1.43, "B2GP-PLYP-D3(BJ)": 1.51, "CCSD(T)": 1.57}, "agreement": "They agree on its sign, and span 0.15 eV (11% of ωB97M-V's).", "of_which_eV": {"zero-point": -0.09, "spin–orbit": -0.01}}, {"dissociative ionisation": "e⁻ + NiCl2(NHMe2) → NiCl2⁺ + HNMe2 + 2 e⁻", "eV": {"ωB97M-V": 12.81, "PBE0-D3(BJ)": 12.68, "r²SCAN-D4": 12.77, "B2GP-PLYP-D3(BJ)": 12.94, "CCSD(T)": 13.14}, "agreement": "They agree on its sign, and span 0.46 eV (4% of ωB97M-V's).", "of_which_eV": {"zero-point": -0.09, "spin–orbit": -0.01}, "dissociation_energy_of_NiCl2(NHMe2)⁺_into_these_in_ωB97M-V_eV": 3.46}, {"dissociative ionisation": "e⁻ + NiCl2(NHMe2) → NiCl2 + HNMe2⁺ + 2 e⁻", "eV": {"ωB97M-V": 9.61, "PBE0-D3(BJ)": 9.46, "r²SCAN-D4": 9.37, "B2GP-PLYP-D3(BJ)": 9.68, "CCSD(T)": 9.86}, "agreement": "They agree on its sign, and span 0.49 eV (5% of ωB97M-V's).", "of_which_eV": {"zero-point": -0.15, "spin–orbit": -0.01}, "dissociation_energy_of_NiCl2(NHMe2)⁺_into_these_in_ωB97M-V_eV": 0.26}, {"dissociative attachment": "e⁻ + NiCl2(NHMe2) → NiCl2⁻ + HNMe2", "eV": {"ωB97M-V": -1.54, "PBE0-D3(BJ)": -1.41, "r²SCAN-D4": -1.21, "B2GP-PLYP-D3(BJ)": -1.93, "CCSD(T)": -1.47}, "agreement": "They agree on its sign, and span 0.72 eV (47% of ωB97M-V's).", "of_which_eV": {"zero-point": -0.1, "spin–orbit": -0.03}, "dissociation_energy_of_NiCl2(NHMe2)⁻_into_these_in_ωB97M-V_eV": 0.38}, {"ion pair": "e⁻ + NiCl2(NHMe2) → NiCl2⁻ + HNMe2⁺ + e⁻", "eV": {"ωB97M-V": 6.65, "PBE0-D3(BJ)": 6.63, "r²SCAN-D4": 6.73, "B2GP-PLYP-D3(BJ)": 6.25, "CCSD(T)": 6.82}, "agreement": "They agree on its sign, and span 0.57 eV (9% of ωB97M-V's).", "of_which_eV": {"zero-point": -0.16, "spin–orbit": -0.03}}]}], "notes": ["In ωB97M-V the lowest dissociative ionisation here is e⁻ + NiCl2(NHMe2) → NiCl2 + HNMe2⁺ + 2 e⁻, at 9.61 eV. It's the lowest in the other methods too.", "In ωB97M-V the lowest dissociative attachment here is e⁻ + NiCl2(NHMe2) → NiCl2⁻ + HNMe2, at -1.54 eV. It's the lowest in the other methods too."]}, "structures": [{"species": "NiCl2(NHMe2)", "spin": "triplet", "⟨S²⟩_in_ωB97M-V": 2.01, "spins_relaxed": ["singlet", "triplet"], "electronic_energies_of_other_low_spins_over_this_one_eV": {"singlet": {"ωB97M-V": 0.44, "PBE0-D3(BJ)": 0.4, "r²SCAN-D4": 0.4, "B2GP-PLYP-D3(BJ)": 0.53, "note": "This is a mixture of spins (⟨S²⟩ is 0.75 in ωB97M-V), so the pure singlet's gap may differ much."}}, "in_ωB97X-D3(BJ)": {"parts": [{"part": "Ni", "count": 1, "Hirshfeld_charge_e": 0.33, "Hirshfeld_spin": 1.67}, {"part": "Cl", "count": 2, "distances_Å": {"Ni–Cl": 2.14}, "Hirshfeld_charge_e": -0.31, "Hirshfeld_spin": 0.11}, {"part": "NHMe2", "count": 1, "distances_Å": {"Ni–N": 2.03}, "Hirshfeld_charge_e": 0.3, "Hirshfeld_spin": 0.1}], "angles_degrees": {"Cl–Ni–Cl": [159], "Cl–Ni–N": [99, 103]}, "zero_point_energy_eV": 2.686, "atoms_Å": "Ni 0.000 0.000 0.000; Cl -0.068 -0.011 -2.138; Cl -0.685 -0.192 2.020; C 2.226 1.867 -0.125; N 1.925 0.518 0.383; C 2.857 -0.501 -0.130; H 1.533 2.590 0.328; H 2.082 1.874 -1.213; H 3.263 2.162 0.111; H 1.963 0.524 1.400; H 2.615 -1.475 0.319; H 2.735 -0.574 -1.219; H 3.903 -0.242 0.106"}}, {"species": "NiCl2(NHMe2)⁺", "spin": "quartet", "⟨S²⟩_in_ωB97M-V": 3.76, "spins_relaxed": ["doublet", "quartet"], "electronic_energies_of_other_low_spins_over_this_one_eV": {"doublet": {"ωB97M-V": 0.03, "PBE0-D3(BJ)": -0.06, "r²SCAN-D4": -0.59, "B2GP-PLYP-D3(BJ)": 0.13}}, "starts_relaxed": {"by the learned potential": 44, "by DFT": 5}, "in_ωB97X-D3(BJ)": {"parts": [{"part": "Ni", "count": 1, "Hirshfeld_charge_e": 0.49, "Hirshfeld_spin": 1.67}, {"part": "Cl", "count": 1, "distances_Å": {"Ni–Cl": 2.1}, "Hirshfeld_charge_e": -0.17, "Hirshfeld_spin": 0.14}, {"part": "Cl", "count": 1, "distances_Å": {"Ni–Cl": 2.072}, "Hirshfeld_charge_e": -0.17, "Hirshfeld_spin": 0.19}, {"part": "NHMe2", "count": 1, "distances_Å": {"Ni–N": 3.568}, "Hirshfeld_charge_e": 0.84, "Hirshfeld_spin": 1.0}], "angles_degrees": {"Cl–Ni–Cl": [138], "Cl–Ni–N": [64, 74]}, "zero_point_energy_eV": 2.555, "atoms_Å": "Ni 0.000 0.000 0.000; Cl -1.335 1.555 0.456; Cl 0.298 -1.977 0.543; C -1.915 -1.000 3.582; N -2.583 -0.782 2.334; C -3.416 -1.752 1.690; H -1.688 -0.035 4.057; H -0.955 -1.513 3.360; H -2.517 -1.649 4.232; H -2.331 0.064 1.799; H -4.140 -1.246 1.036; H -2.761 -2.385 1.054; H -3.910 -2.391 2.434"}}, {"species": "NiCl2(NHMe2)⁻", "spin": "doublet", "⟨S²⟩_in_ωB97M-V": 0.76, "spins_relaxed": ["doublet", "quartet"], "starts_relaxed": {"by the learned potential": 26, "by DFT": 4}, "in_ωB97X-D3(BJ)": {"parts": [{"part": "Ni", "count": 1, "Hirshfeld_charge_e": -0.07, "Hirshfeld_spin": 0.94}, {"part": "Cl", "count": 1, "distances_Å": {"Ni–Cl": 2.234}, "Hirshfeld_charge_e": -0.49, "Hirshfeld_spin": 0.02}, {"part": "Cl", "count": 1, "distances_Å": {"Ni–Cl": 2.252}, "Hirshfeld_charge_e": -0.51, "Hirshfeld_spin": 0.01}, {"part": "NHMe2", "count": 1, "distances_Å": {"Ni–N": 2.101}, "Hirshfeld_charge_e": 0.07, "Hirshfeld_spin": 0.03}], "angles_degrees": {"Cl–Ni–Cl": [163], "Cl–Ni–N": [95, 102]}, "zero_point_energy_eV": 2.637, "atoms_Å": "Ni 0.000 0.000 0.000; Cl -0.030 -0.015 -2.234; Cl -0.597 -0.149 2.166; C 2.284 1.865 -0.080; N 1.992 0.524 0.412; C 2.912 -0.486 -0.097; H 1.590 2.580 0.387; H 2.110 1.885 -1.167; H 3.327 2.181 0.130; H 1.952 0.506 1.426; H 2.668 -1.458 0.356; H 2.768 -0.574 -1.185; H 3.975 -0.242 0.112"}}], "notes_on_the_results": {"doubts": ["The methods disagree on the spin of NiCl2(NHMe2)⁺: the doublet is lower in PBE0-D3(BJ) and r²SCAN-D4, by up to 0.59 eV. The relaxed NiCl2(NHMe2)⁺ is taken as the quartet in every method.", "In r²SCAN-D4, NiCl(NHMe2)⁺ slid away from the electronic state that it started in.", "The methods disagree on the spin of NiCl2⁺: the quartet is lower in PBE0-D3(BJ) and r²SCAN-D4, by up to 0.57 eV. The relaxed NiCl2⁺ is taken as the doublet in every method.", "The methods disagree on the spin of NiCl2⁺: in CCSD(T) the quartet, at the neutral's structure, is 0.12 eV below the relaxed doublet that is given, in electronic energy.", "In ωB97M-V, NiCl2⁺ is a mixture of spins (⟨S²⟩ is 1.50, against 0.75 for a pure doublet), and no energy is corrected for that.", "In ωB97M-V, NiCl2(NHMe2)⁺ at the neutral's structure is a mixture of spins (⟨S²⟩ is 1.10, against 0.75 for a pure doublet), and no energy is corrected for that.", "In r²SCAN-D4 the adiabatic ionisation energy is above the vertical one, by up to 0.26 eV in electronic energy, which a method's own lowest structures and states couldn't give. These are single points on ωB97X-D3(BJ)'s, so at least one of the two values is poor there."]}, "run_times": ["ωB97X-D3(BJ) relaxations of a neutral species, with its vibrations, and its single points in four functionals and with spin–orbit coupling, and its ions at that structure, its Hartree–Fock orbitals and its dipole in small fields, in PySCF (13 atoms): 1,474 s on 8 vCPUs (AMD EPYC).", "CCSD(T) in a quadruple-zeta basis, in PySCF, 6 runs (13 atoms): 4,148 to 9,062 s each on 32 vCPUs (AMD EPYC, Intel Xeon).", "search over the ions' shapes, conformers and spins, with the learned potential OrbMol-v2, 4 runs (3 to 13 atoms): 20 to 60 s each on 4 vCPUs (AMD EPYC).", "ωB97X-D3(BJ) relaxations of a cation, with its vibrations, and its single points in four functionals and with spin–orbit coupling, in PySCF (13 atoms): 1,537 s on 8 vCPUs (AMD EPYC).", "ωB97X-D3(BJ) relaxations of an anion, with its vibrations, and its single points in four functionals and with spin–orbit coupling, in PySCF (13 atoms): 1,110 s on 8 vCPUs (AMD EPYC).", "ωB97X-D3(BJ) relaxations of a cation, with a single point in ωB97M-V, in PySCF (13 atoms): 203 s on 4 vCPUs (Intel Xeon).", "ωB97X-D3(BJ) relaxations of an anion, with its vibrations, and its single points in four functionals and with spin–orbit coupling, in PySCF, 3 runs (1 to 13 atoms): 13 to 1,347 s each on 4 vCPUs (AMD EPYC).", "search over shapes, conformers and spins, with the learned potential OrbMol-v2 (12 atoms): 30 s on 4 vCPUs (AMD EPYC).", "ωB97X-D3(BJ) relaxations of a neutral species, with its vibrations, and its single points in four functionals and with spin–orbit coupling, and its ions at that structure, its Hartree–Fock orbitals and its dipole in small fields, in PySCF, 4 runs (1 to 12 atoms): 20 to 3,581 s each on 4 vCPUs (AMD EPYC, Intel Xeon).", "CCSD(T) in a quadruple-zeta basis, in PySCF, 3 runs (12 atoms): 2,571 to 3,450 s each on 16 vCPUs (AMD EPYC, Intel Xeon).", "ωB97X-D3(BJ) relaxations of a cation, with its vibrations, and its single points in four functionals and with spin–orbit coupling, in PySCF, 4 runs (1 to 12 atoms): 14 to 2,172 s each on 4 vCPUs (AMD EPYC, Intel Xeon).", "ωB97X-D3(BJ) relaxations of an anion, in PySCF, 2 runs (10 to 12 atoms): 25 to 2,365 s each on 4 vCPUs (AMD EPYC).", "CCSD(T) in a quadruple-zeta basis, in PySCF, 5 runs (1 to 10 atoms): 6 to 116 s each on 4 vCPUs (AMD EPYC).", "CCSD(T) in a quadruple-zeta basis, in PySCF, 6 runs (3 atoms): 332 to 865 s each on 8 vCPUs (AMD EPYC, Intel Xeon)."]}